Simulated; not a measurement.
{"formula": "Sr3ScHf2As6", "space_group": "C2/m", "property": "Bader charges", "method": {"name": "r²SCAN+rVV10, with Bader's analysis of the density", "program": "our DFT code", "known_error": "In our tests on over 100 crystals, our DFT code's and VASP's mean charges of an element differed by 0.01 e in the median, and by about 0.3 e at most, in perchlorates, where our DFT code's match a calculation with all the electrons."}, "notes": ["A Bader charge is not an oxidation state: in a salt it's usually smaller, and in an alloy it also counts how the atoms share the space.", "Our own script averages the atoms' charges, and gives any maximum of the density on a bond between two like atoms of a non-metal or metalloid to those atoms.", "Electrons between the atoms, as in an electride, count as an atom's unless the density has a maximum there.", "The values leave out spin–orbit coupling."], "values": {"mean_charges_e": {"Sr": 1.39, "Sc": 1.69, "Hf": 1.88, "As": -1.6}, "mean_basin_volumes_Å3": {"Sr": 18.9, "Sc": 11.5, "Hf": 14.6, "As": 32.9}}, "structure": {"cell": {"a": 6.972, "b": 12.072, "c": 7.387, "beta": 108.33}, "sites": [["Sr", "2a", 0, 0, 0], ["Sr", "4g", 0, 0.3346, 0], ["Sc", "2d", 0, 0.5, 0.5], ["Hf", "4h", 0, 0.167, 0.5], ["As", "4i", 0.2324, 0, 0.7096], ["As", "8j", 0.2389, 0.3313, 0.7102]], "relaxed_in": "r²SCAN+rVV10", "starting_structure": "a calculated one from the Alexandria database"}, "ground_state": {"method": "r²SCAN+rVV10", "program": "our DFT code", "energy_above_hull_meV_per_atom": 27, "magnetic_order": "none"}, "run_times": {"this_property": ["Our DFT code, r²SCAN+rVV10 single point with Bader charges (12 atoms, 288 k-points): 27 s on 16 vCPUs (AMD EPYC)."]}}